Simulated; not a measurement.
{"formula": "Bi2Fe4O9", "space_group": "Pbam", "property": "effective masses", "method": {"name": "r²SCAN+U without spin–orbit coupling or phonons, as the bare bands' conductivity masses, averaged over each edge's carriers at 300 K", "program": "The DFT code and BoltzTraP2 26.3.1", "known_error": "We have no test on magnets or on bands as narrow as its electrons', whose masses depend strongly on the functional and the U, and whose real carriers often hop as small polarons."}, "notes": ["A carrier's mass is the harmonic mean over directions.", "The distance to the next band is the least at one k-point, among the states within 0.1 eV of the edge.", "Spin–orbit coupling on its heavy atoms can change the masses markedly.", "The moments are held in their order, which a real crystal may have lost at 300 K. Another order, even of nearly the same energy, can halve or double a heavy mass.", "Values are capped at 50 mₑ. A heavier mass is only rough, and the interpolation's noise can make it far too light.", "These masses can depend strongly on the U, and with the same U two codes differed by a quarter in one of our tests. Real carriers in such a crystal may hop as small polarons, which are left out.", "The remaining notes are on the crystal's structure and ground state.", "A non-collinear magnetic order, of which none was calculated, may be lower.", "In our tests on oxides, the gap in r²SCAN with a U missed measured ones by 0.5 eV on average, and was about as often too wide as too narrow.", "r²SCAN+U can choose the wrong magnetic order, or give one to a crystal that really has none."], "caution": "Some of these results are doubtful; see the notes after them.", "values": {"electron_mass_mₑ": "over 50", "electron_masses_by_direction_mₑ": {"along b": 35, "along c": "over 50", "along a": "over 50"}, "electron_density_of_states_mass_mₑ": 24, "effective_density_of_conduction_states_at_300_K_per_cm3": 2.9e+21, "distance_to_the_next_conduction_band_of_its_spin_eV": 0.0, "hole_mass_mₑ": 2.8, "hole_masses_by_direction_mₑ": {"along b": 2.1, "along a": 2.8, "along c": 4.0}, "hole_density_of_states_mass_mₑ": 2.2, "effective_density_of_valence_states_at_300_K_per_cm3": 8.3e+19, "distance_to_the_next_valence_band_of_its_spin_eV": 0.07}, "structure": {"cell": {"a": 8.034, "b": 8.462, "c": 6.036}, "sites": [["Bi", "4g", 0.1795, 0.3245, 0], ["Fe", "4e", 0, 0, 0.2592], ["Fe", "4h", 0.1474, 0.6638, 0.5], ["O", "2d", 0, 0.5, 0.5], ["O", "4g", 0.1504, 0.0692, 0], ["O", "4h", 0.1339, 0.0932, 0.5], ["O", "8i", 0.1304, 0.7939, 0.2415]], "relaxed_in": "r²SCAN+U (U = 2.5 eV on Fe)", "starting_structure": "a measured one from the Crystallography Open Database"}, "ground_state": {"method": "r²SCAN+U", "program": "dft", "energy_above_hull_meV_per_atom": 0, "magnetic_order": "antiferromagnetic"}, "notes_on_the_results": {"notes": ["Electrons: 34.7 mₑ along b, 59 along c and 240 along a, with a harmonic mean of 60. Their density-of-states mass, with all bands and valleys, is 23.9 mₑ. At the edge's own wavevector, the next band of its spin lies 0.04 eV higher. Among the states within 0.1 eV of the edge, that vertical distance falls to zero.", "The magnetic cell is twice as large as the crystal's primitive cell. That folds the bands, so the next band can be the same one, brought from another wavevector.", "A check of the slopes at some points suggests that the interpolation makes the electrons about 8% too heavy.", "The remaining notes are on the crystal's structure and ground state.", "In its magnetic order, a distortion shifts atoms by up to 0.01 Å, which is averaged out in the structure that is given."]}, "run_times": {"this_property": ["r²SCAN+U single point with band energies, 8 runs (60 atoms, 54 k-points, spin-polarised): from 7.5 min (bands at 9 k-points) to 47 min (bands at 160 k-points) on 16 vCPUs, summing to 3.2 h.", "BoltzTraP2, band interpolation and Boltzmann transport (60 atoms, 50 bands, 95 irreducible k-points): 8 s on 4 vCPUs (AMD EPYC).", "Together these used 51 vCPU-hours."]}}